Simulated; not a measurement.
{"formula": "MnPtSi", "space_group": "P-6m2", "property": "relaxed structure and formation energy", "method": {"name": "r²SCAN", "program": "our DFT code", "known_error": "On magnetic metals in our tests, it missed measured formation enthalpies by 0.08 eV per atom and volumes by 2% on average. Its competing phases and elements may have used any of our builds. Put on one zero, their energies agreed within 0.13 meV per atom in nine of ten, but about one magnetic run in fifty ended in another state."}, "notes": ["A learned potential took the relaxation's first steps, and DFT finished it. No distortion of lower symmetry was looked for, except any that an order of spins or orbitals brings, so the crystal may be unstable against one.", "The values with spin–orbit coupling rest on a further run, with no atom moved and the spins started along c. All the others leave it out. In our tests on six compounds, our DFT code and VASP differed by 0.01 eV per atom on average in the coupling's effect on the formation energy.", "The hull is built from a list of measured and predicted phases of these elements, in the same method. Most of those were relaxed by a learned potential and then loosely by DFT, which in a few left the potential's cell as it was.", "In our tests the cohesive energies of 22 transition metals missed by 0.4 eV per atom on average, and a compound carries its elements' errors in proportion.", "The states at the Fermi level are averaged over about 0.1 eV.", "The formation energy is relative to antiferromagnetic δ-Mn (lower in r²SCAN than its usual form), fcc Pt and diamond Si.", "r²SCAN can give a metal moments that are too large, or that the real one lacks, and can choose the wrong order.", "r²SCAN's large moments on Mn made several metals' volumes over 5% too large in our tests."], "values": {"formation_energy_eV_per_atom": -0.595, "energy_above_hull_meV_per_atom": 73, "cohesive_energy_eV_per_atom": 5.12, "band_gap_eV": 0.0, "states_at_fermi_level_per_eV_per_atom": 0.36, "unenhanced_sommerfeld_coefficient_mJ_per_K2_per_mol_of_atoms": 0.86, "density_g_per_cm3": 10.57, "volume_Å3_per_atom": 14.56, "magnetic_order": "ferromagnetic", "kind_of_order_is_decided_in_this_method": true, "net_moment_μB_per_formula_unit": 3.72, "formation_energy_with_spin_orbit_eV_per_atom": -0.582, "band_gap_with_spin_orbit_eV": 0.0, "states_at_fermi_level_with_spin_orbit_per_eV_per_atom": 0.32, "dimensions_of_bonding": 3, "is_polar": false, "nearest_neighbours_Å": {"Pt–Si": 2.39, "Mn–Pt": 2.81}, "neighbours": {"Mn": "6 Pt at 2.81 Å, 6 Si at 2.81 Å and 2 Mn at 2.95 Å", "Pt": "3 Si at 2.39 Å, 6 Mn at 2.81 Å and 2 Pt at 2.95 Å", "Si": "3 Pt at 2.39 Å and 6 Mn at 2.81 Å"}, "shortest_distances_of_other_pairs_Å": {"Si–Si": 2.95}, "lowest_mixture_of_other_formulas": [{"formula": "Pt2MnSi", "space_group": "Cmcm", "share_of_atoms": 0.5, "formation_energy_eV_per_atom": -0.727, "structure_is_from": "Alexandria"}, {"formula": "Mn5Si3", "space_group": "P6_3/mcm", "share_of_atoms": 0.333, "formation_energy_eV_per_atom": -0.378, "structure_is_from": "the Materials Project"}, {"formula": "PtSi", "space_group": "Pnma", "share_of_atoms": 0.167, "formation_energy_eV_per_atom": -0.69, "structure_is_from": "the Materials Project"}], "energy_above_that_mixture_meV_per_atom": 10}, "measured": ["Measured on MnPtSi (Pnma): saturation moment per atom 0.9667 μB (powder, in a saturating field, 1.8 K, SQUID magnetometry).", "Measured on MnPtSi (orthorhombic TiNiSi-type, Pnma): saturation moment per atom 1 μB (in a saturating field, 2 K, pulsed-field magnetisation up to 600 kOe)."], "structure": {"cell": {"a": 4.134, "c": 2.952}, "sites": [["Mn", "1a", 0, 0, 0], ["Pt", "1d", "1/3", "2/3", 0.5], ["Si", "1f", "2/3", "1/3", 0.5]], "relaxed_in": "r²SCAN", "before_relaxation": {"source": "a calculated one from the Alexandria database", "space_group": "P-6m2", "cell": {"a": 4.156, "c": 2.876}, "sites": [["Mn", "1a", 0, 0, 0], ["Pt", "1d", "1/3", "2/3", 0.5], ["Si", "1f", "2/3", "1/3", 0.5]]}}, "notes_on_the_results": {"notes": ["The crystal lies 73 meV per atom above another structure of this formula, one built by analogy with a form of MnNiSi, in space group Pnma. That structure has a formation energy of −0.668 eV per atom and 14.5 Å³ per atom, and is listed with 12 atoms in its primitive cell. On its own mesh of k-points, that structure's gap is zero in r²SCAN."]}, "run_times": {"relaxation_and_ground_state": ["The learned potential PET-OMat, first guess at the structure, which DFT may not use (3 atoms): 8 s on 4 vCPUs (AMD EPYC).", "Our DFT code, r²SCAN single point, 9 runs (spin-polarised): from 7 s (3 atoms, 288 k-points) to 48 s (6 atoms, 960 k-points) on 4 vCPUs (Intel Xeon), summing to 3.1 min.", "Our DFT code, r²SCAN single point, 3 runs (12 atoms, spin-polarised): from 20 s (432 k-points, light settings) to 28 s (300 k-points, light settings) on 16 vCPUs (Intel Xeon), summing to 70 s.", "Our DFT code, r²SCAN relaxation (3 atoms, 1,053 k-points, spin-polarised, 7 steps): 24 s on 4 vCPUs (Intel Xeon).", "Our DFT code, r²SCAN relaxation, 5 runs (spin-polarised): from 7 s (6 atoms, 567 k-points, 5 steps) to 36 s (3 atoms, 5,888 k-points, 8 steps) on 16 vCPUs (Intel Xeon), summing to 99 s.", "Our DFT code, r²SCAN single point with band energies (3 atoms, 5,888 k-points, bands at 368 k-points, spin-polarised): 42 s on 4 vCPUs (Intel Xeon).", "Our DFT code, r²SCAN single point with density of states (3 atoms, 3,724 k-points, spin-polarised): 31 s on 4 vCPUs (Intel Xeon).", "Our DFT code, r²SCAN+SOC single point with density of states (3 atoms, 3,724 k-points): 32 s on 16 vCPUs (Intel Xeon).", "Together these used 73 vCPU-minutes."]}}